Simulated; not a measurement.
{"formula": "Bi2Si3O9", "space_group": "P6_3/m", "property": "large polarons", "method": {"name": "r²SCAN, by Fröhlich's model and Feynman's solution of it, from the band masses, the Born charges and the vibrations at Γ", "program": "dft", "known_error": "In our tests on six simple semiconductors and halides, the electrons' coupling lay within 20% of the value that follows from measurements in five (listed by Devreese, arXiv:cond-mat/0004497) and was half of it in CuCl (whose measured phonon we took from memory), and holes, edges of d or f bands and compounds of Pb, Bi or Po weren't tested."}, "notes": ["Spin–orbit coupling is left out. Where the edge is made of the p, d or f levels of Bi, it can change a mass severalfold, and the other values change with the mass.", "Masses are in electron masses, at the polar phonons' energy from each band edge, and α is the Fröhlich coupling. The model leaves out short-range forces, which can trap a carrier whatever its α.", "The remaining notes are on the crystal's structure and ground state.", "With spin–orbit coupling a gap in r²SCAN is usually too narrow, so it needn't be nearer the real one than the gap without."], "caution": "Some of these results are doubtful; see the notes after them.", "values": {"electron_frohlich_coupling": 3.08, "electron_polaron_binding_meV": 192, "electron_polaron_mass_m_e": 1.9, "hole_frohlich_coupling": 4.4, "hole_polaron_binding_meV": 282, "hole_polaron_mass_m_e": 6.1, "mean_longitudinal_polar_phonon_meV": 60}, "structure": {"cell": {"a": 6.844, "c": 9.509}, "sites": [["Bi", "4f", "1/3", "2/3", 0.0253], ["Si", "6h", 0.2793, 0.0653, 0.25], ["O", "6h", 0.0565, 0.8102, 0.25], ["O", "12i", 0.0787, 0.6632, 0.6086]], "relaxed_in": "r²SCAN", "starting_structure": "a calculated one from the Materials Project"}, "ground_state": {"method": "r²SCAN", "program": "dft", "energy_above_hull_meV_per_atom": 3, "magnetic_order": "none"}, "notes_on_the_results": {"notes": ["ε∞ is 3.39 and ε₀ is 9.82, and 1/ε∞ − 1/ε₀, as a mean over directions, is 0.192. The longitudinal polar modes that screen most lie between 24 and 136 meV. One mean stands for them only roughly.", "Electrons, at Γ: the conductivity mass is 0.88, and α uses ⟨√m⟩² = 0.99. Summed over the polar modes, α is 3.08, and with a mean phonon of 60 meV the length √(ħ/2mω) is 8.0 Å. The polaron is bound by 192 meV, and its mass is 1.9. With the band's anisotropy, the coupling is taken to add to the polaron's mass as α = 3.50 would in a round band. By direction and band, the masses run from about 0.46 to 1.6 or more, so one mass stands for them only roughly.", "Holes, at Γ: the conductivity mass is 2.0, and α uses ⟨√m⟩² = 2.1. Summed over the polar modes, α is 4.40, and with a mean phonon of 60 meV the length √(ħ/2mω) is 5.6 Å. The polaron is bound by 282 meV, and its mass is 6.1. So heavy a carrier, with so short a length, may really be a small polaron, which this model doesn't describe.", "The remaining notes are on the crystal's structure and ground state.", "Without spin–orbit coupling, a wide gap in r²SCAN of an oxide of Bi is typically within about 10% of the measured edge of absorption."]}, "run_times": {"this_property": ["r²SCAN DFPT Γ-point phonons, permittivity and Born charges with their ground state (28 atoms, 48 k-points): 4.4 min on 16 vCPUs (AMD EPYC).", "r²SCAN single point with band energies (28 atoms, 48 k-points, bands at 49 k-points): 15 s on 16 vCPUs (Intel Xeon).", "Together these used 75 vCPU-minutes."]}}